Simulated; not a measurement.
{"property": "hyperfine couplings of a paramagnetic defect, as ESR and ENDOR would see them", "host": "β-Ga₂O₃", "formula": "Ga2O3", "defect": "Al on a site of Ga next to an interstitial O", "symbol": "Al_Ga–O_i", "charge": -1, "spin_S": "1/2", "lies_on": "site 2 of Ga's 2 kinds (6 O at a mean 2.00 Å in the crystal)", "method": "Every coupling is calculated by DFT, and not measured, in the plane-wave PAW program VASP 6.6.1 (a patched build), with the tensors as in Szász, Hornos, Marsman and Gali (Phys. Rev. B 88, 075202). Each is under its method's name: the screened hybrid HSE06; DD-PBE0, an unscreened hybrid with a share of 1/ε∞ = 0.265 of exact exchange (with ε∞ from r²SCAN in our DFT code); the meta-GGA r²SCAN; or the GGA PBEsol. With less exact exchange a trapped carrier tends to spread further. The cell has 170 sites, on r²SCAN's lattice from our DFT code, with the Γ point alone, a cutoff of 405 eV and the PAW files Al_GW, Ga_d_GW and O. The starting structure and the spin came from an earlier search over sites, shapes and spins, in r²SCAN and HSE06 in our DFT code. HSE06 relaxed it at that spin, aiming at forces under 0.05 eV/Å. Each method was then made self-consistent at that one structure and spin, from HSE06's orbitals. The contact term includes VASP's perturbative term for the core's polarisation at O, which VASP finds with a GGA's potential in every method. It leaves out the frozen core's polarisation at Al and Ga. The calculation is scalar-relativistic, with no spin–orbit coupling, and so has no g shift and no orbital term. It has no vibrations either. Nuclear spins, moments and abundances are from EasySpin's table, after Stone (IAEA INDC(NDS)-0658 and 0650).", "lab_check": "For nuclei other than transition-metal guests' own, the method passed its check against 73 measured couplings of 45 centres: HSE06's median error in a coupling's size was 7%, with 65 within 30%. DD-PBE0's was 7%, r²SCAN's 10% and PBEsol's 19%. HSE06's median error in 16 measured quadrupole couplings' sizes was 8%, and 58 of 71 centres had the point group of their source's model. Signs weren't checked, and many of the measured values were read from abstracts or from others' tables. Another 8 measured centres have no finished calculation.", "known_error": "In tests in HSE06 on a few centres, the largest coupling of the atom with the most spin changed by up to 7% in a cell twice as large (5 centres, in SiC, AlN, Si₃N₄ and HfO₂), by up to 3% with a higher cutoff and finer grids (9 centres), and by under 1% when relaxed further (10). In the first two of those tests, weaker couplings changed by up to 11% and 6%. All of those were at the Γ point. For five more centres in smaller cells of InGaZnO₄, In₂O₃ and ZnO, three of them at a mean-value point, the higher cutoff and finer grids changed none by over 4%. In narrower gaps the spin reaches further, and the errors are larger: for Se⁺ in Si, in PBEsol, 512 sites on a mesh changed the nearest Si's coupling by about 20%, and a weaker one by over a factor of two. Each PAW file was tested on a few small radicals or free ions, against all-electron X2C in PySCF in the same functional, with the coupling's operator by our own code. Each isotope below has VASP's error in a for the worst test with s-like spin, and for the worst with pure p or d spin, whose a comes from polarisation alone, where there was such a test. Those errors are percentages of the all-electron HSE06 value, and a positive one lies on the side away from zero. With p or d spin, much of r²SCAN's and PBEsol's difference from HSE06 in a is this error in the core's treatment, so b and the atoms' spins compare the functionals more fairly. The field gradients weren't tested in that way. Quadrupole couplings of B, Zn, Ga, Ge and In may be somewhat off. Searching 61 defects again, with three times the random moves, found a lower state at 7 of their 183 stable charges (4%).", "definitions": "Couplings are for H = S·A·I, with the state's whole spin S, and include the sign of the isotope's magnetic moment. The isotropic part a is the contact term. The axial part b is half of the dipolar principal value of largest size, so an axial tensor has a + 2b along its axis and a − b across it. At g = 2, 28.0 MHz splits a line by 1 mT. Vzz is the electric field gradient's principal value of largest size, and η is |Vxx − Vyy|/|Vzz|. In the methods other than HSE06, b and Vzz are from the principal values whose axes lie nearest to HSE06's. An atom's spin is the net spin, in electrons, of all the space that is nearer to it than to any other atom, so a vacancy's is shared among its neighbours. The parts by angular momentum are those within its PAW sphere, which misses much of a diffuse orbital and can take in some of a neighbour's. Places are in Å from the defect's middle. They and the axes are in the Cartesian frame of the primitive cell below. A small v is a vacancy.", "notes": ["In the search this charge was never the lowest, at any Fermi level in the gap, so it would be seen only out of equilibrium, as after light or irradiation.", "The quadrupole coupling of Al may be somewhat too small, through its PAW file."], "structure_in_HSE06": {"in_words": "One O lies between the sites, with 4 Ga at 1.99 to 2.54 Å and 2 O at 2.12 to 2.13 Å. One Al lies on a 6-fold site of Ga, with 6 O at 1.81 to 2.02 Å. Those two atoms are 3.47 Å apart.", "atoms_as_element_x_y_z_spin": ["O 0.83 1.19 -0.95 0.69", "Al -0.83 -1.19 0.95 0.00", "O -0.89 0.24 -0.15 0.17", "O -2.69 -1.22 0.66 0.01", "O -0.46 -2.60 -0.27 0.00", "O -0.92 -2.63 2.25 0.00", "O 1.07 -1.13 1.48 0.00", "Ga 2.36 1.85 0.13 -0.01", "Ga -0.69 0.44 -2.01 -0.01", "O -0.93 0.30 2.32 0.00", "O 2.64 2.00 -1.73 0.16", "Ga -0.75 1.90 0.83 -0.01", "Ga 2.43 0.38 -2.75 -0.01", "O 1.10 1.91 1.57 0.00", "O 0.55 0.38 -3.46 0.00", "O -0.43 3.47 -0.29 0.00"]}, "spin_on_all_atoms_by_element": {"HSE06": {"Al": 0.0, "Ga": -0.03, "O": 1.03}, "DD-PBE0": {"Al": 0.0, "Ga": -0.03, "O": 1.03}, "r²SCAN": {"Al": 0.0, "Ga": -0.03, "O": 1.03}, "PBEsol": {"Al": 0.0, "Ga": -0.02, "O": 1.02}}, "isotopes": {"¹⁷O": {"I": "5/2", "γ/2π_MHz/T": -5.774, "Q_barn": -0.0256, "natural_abundance_percent": 0.038, "tests_on_radicals": {"with s-like spin": {"all_electron_a_in_HSE06_MHz": -275, "VASP's_error_percent": {"HSE06": 3, "r²SCAN": 15, "PBEsol": 6}}, "with pure p spin": {"all_electron_a_in_HSE06_MHz": -58.8, "VASP's_error_percent": {"HSE06": 5, "r²SCAN": 69, "PBEsol": 19}}, "VASP's_error_in_b_in_HSE06_percent": 2}}, "²⁷Al": {"I": "5/2", "γ/2π_MHz/T": 11.103, "Q_barn": 0.1466, "natural_abundance_percent": 100.0, "tests_on_radicals": {"with s-like spin": {"all_electron_a_in_HSE06_MHz": 640, "VASP's_error_percent": {"HSE06": -1, "r²SCAN": -5, "PBEsol": 0}}, "with pure p spin": {"all_electron_a_in_HSE06_MHz": -118, "VASP's_error_percent": {"HSE06": 4, "r²SCAN": 11, "PBEsol": -4}}, "VASP's_error_in_b_in_HSE06_percent": 0}}, "⁶⁹Ga": {"I": "3/2", "γ/2π_MHz/T": 10.248, "Q_barn": 0.171, "natural_abundance_percent": 60.108, "tests_on_radicals": {"with s-like spin": {"all_electron_a_in_HSE06_MHz": 1783, "VASP's_error_percent": {"HSE06": -1, "r²SCAN": -3, "PBEsol": 0}}, "with pure p spin": {"all_electron_a_in_HSE06_MHz": -310, "VASP's_error_percent": {"HSE06": 22, "r²SCAN": 31, "PBEsol": 5}}, "VASP's_error_in_b_in_HSE06_percent": -2}}}, "about_the_shells": "No symmetry was imposed on the runs. The approximate point group has those of the crystal's operations that keep the nearby atoms within 0.07 Å (0.2 Å in a flexible network, if its bonds match), and the main spins and their couplings within 15%, in HSE06 or on a mesh if one was run. Spins and tensors are averaged over it, since the supercell and its k-point often have less symmetry than the defect. Where they split like nuclei by more than that, the group found is too low. A shell is the nuclei of one element that lie about as far from the defect's middle and whose principal values match within about 5% of the largest, by symmetry or by chance. Its values are their mean, and its place, neighbours and axis are those of one of them. Only the defect's own atoms, those with the most spin and the most strongly coupled are given, and none that lies nearly as close to the defect's image in the next cell. The values are for one frozen structure, whose spin can be gathered on fewer atoms than ESR finds. A real centre that hops or tunnels between like distortions shows their average, and one on another of the host's sites may differ.", "approximate_point_group": "C1", "shells": [{"nucleus": "¹⁷O", "count": 1, "role": "the defect's own and the one with the most spin in HSE06", "place_Å": "0.83 1.19 -0.95", "neighbours": "2 Ga at 1.99 to 2.00 Å and 2 O at 2.12 to 2.13 Å", "spin_on_each_atom": {"HSE06": 0.693, "DD-PBE0": 0.701, "r²SCAN": 0.655, "PBEsol": 0.593}, "spin_in_its_sphere_in_HSE06": {"s": 0.011, "p": 0.611}, "isotropic_a_MHz": {"HSE06": -43.7, "DD-PBE0": -43.5, "r²SCAN": -86.9, "PBEsol": -27.4}, "core's_part_of_a_in_HSE06_MHz": 101, "axial_b_MHz": {"HSE06": -116, "DD-PBE0": -117, "r²SCAN": -111, "PBEsol": -97.9}, "principal_values_in_HSE06_MHz": [-276, 72.8, 71.9], "axis_of_b_in_HSE06": "0.70 0.44 -0.56", "quadrupole_coupling_eQVzz/h_MHz": {"HSE06": -9.9, "DD-PBE0": -10.1, "r²SCAN": -8.97, "PBEsol": -7.57}, "η_in_HSE06": 0.68}, {"nucleus": "²⁷Al", "count": 1, "role": "the defect's own", "place_Å": "-0.83 -1.19 0.95", "from_the_nearest_atom_with_the_most_spin_Å": 3.47, "neighbours": "6 O at 1.81 to 2.02 Å", "spin_on_each_atom": {"HSE06": 0.001, "DD-PBE0": 0.001, "r²SCAN": 0.001, "PBEsol": 0.002}, "spin_in_its_sphere_in_HSE06": {"d": 0.001}, "isotropic_a_MHz": {"HSE06": -2.68, "DD-PBE0": -2.64, "r²SCAN": -3.21, "PBEsol": -2.45}, "axial_b_MHz": {"HSE06": 0.96, "DD-PBE0": 0.95, "r²SCAN": 0.97, "PBEsol": 1.06}, "principal_values_in_HSE06_MHz": [-3.84, -3.45, -0.75], "axis_of_b_in_HSE06": "-0.13 0.80 -0.59", "quadrupole_coupling_eQVzz/h_MHz": {"HSE06": -6.29, "DD-PBE0": -6.31, "r²SCAN": -6.02, "PBEsol": -6.05}, "η_in_HSE06": 0.49}, {"nucleus": "¹⁷O", "count": 1, "place_Å": "-0.89 0.24 -0.15", "from_the_nearest_atom_with_the_most_spin_Å": 2.12, "neighbours": "1 Al at 1.81 Å and 2 Ga at 1.88 to 1.93 Å", "spin_on_each_atom": {"HSE06": 0.171, "DD-PBE0": 0.168, "r²SCAN": 0.185, "PBEsol": 0.202}, "spin_in_its_sphere_in_HSE06": {"s": 0.008, "p": 0.153}, "isotropic_a_MHz": {"HSE06": -57.4, "DD-PBE0": -58.1, "r²SCAN": -62.9, "PBEsol": -46.8}, "core's_part_of_a_in_HSE06_MHz": 25.9, "axial_b_MHz": {"HSE06": -31.2, "DD-PBE0": -30.8, "r²SCAN": -33.2, "PBEsol": -34.5}, "principal_values_in_HSE06_MHz": [-120, -26.7, -25.7], "axis_of_b_in_HSE06": "0.88 0.38 -0.29", "quadrupole_coupling_eQVzz/h_MHz": {"HSE06": 2.95, "DD-PBE0": 2.98, "r²SCAN": 2.66, "PBEsol": 2.54}, "η_in_HSE06": 0.26}, {"nucleus": "¹⁷O", "count": 1, "place_Å": "2.64 2.00 -1.73", "from_the_nearest_atom_with_the_most_spin_Å": 2.13, "neighbours": "3 Ga at 1.87 to 1.93 Å and 1 O at 2.13 Å", "spin_on_each_atom": {"HSE06": 0.162, "DD-PBE0": 0.159, "r²SCAN": 0.176, "PBEsol": 0.193}, "spin_in_its_sphere_in_HSE06": {"s": 0.007, "p": 0.145}, "isotropic_a_MHz": {"HSE06": -50.1, "DD-PBE0": -50.8, "r²SCAN": -55.2, "PBEsol": -40.1}, "core's_part_of_a_in_HSE06_MHz": 24.7, "axial_b_MHz": {"HSE06": -29.4, "DD-PBE0": -29.0, "r²SCAN": -31.5, "PBEsol": -32.8}, "principal_values_in_HSE06_MHz": [-109, -20.8, -20.4], "axis_of_b_in_HSE06": "0.91 0.30 -0.29", "quadrupole_coupling_eQVzz/h_MHz": {"HSE06": 2.91, "DD-PBE0": 2.95, "r²SCAN": 2.6, "PBEsol": 2.4}, "η_in_HSE06": 0.19}, {"nucleus": "⁶⁹Ga", "count": 1, "place_Å": "2.36 1.85 0.13", "from_the_nearest_atom_with_the_most_spin_Å": 1.99, "neighbours": "5 O at 1.86 to 1.99 Å", "spin_on_each_atom": {"HSE06": -0.01, "DD-PBE0": -0.01, "r²SCAN": -0.009, "PBEsol": -0.007}, "spin_in_its_sphere_in_HSE06": {"s": -0.005, "p": -0.007}, "isotropic_a_MHz": {"HSE06": -81.5, "DD-PBE0": -82.1, "r²SCAN": -77.5, "PBEsol": -66.8}, "axial_b_MHz": {"HSE06": -1.37, "DD-PBE0": -1.41, "r²SCAN": -1.26, "PBEsol": -0.7}, "principal_values_in_HSE06_MHz": [-84.3, -80.8, -79.5], "axis_of_b_in_HSE06": "0.41 -0.23 0.88", "quadrupole_coupling_eQVzz/h_MHz": {"HSE06": -16.6, "DD-PBE0": -16.8, "r²SCAN": -16.1, "PBEsol": -15.7}, "η_in_HSE06": 0.81}, {"nucleus": "⁶⁹Ga", "count": 1, "place_Å": "-0.69 0.44 -2.01", "from_the_nearest_atom_with_the_most_spin_Å": 2.0, "neighbours": "5 O at 1.87 to 2.00 Å", "spin_on_each_atom": {"HSE06": -0.009, "DD-PBE0": -0.009, "r²SCAN": -0.009, "PBEsol": -0.007}, "spin_in_its_sphere_in_HSE06": {"s": -0.005, "p": -0.007}, "isotropic_a_MHz": {"HSE06": -79.9, "DD-PBE0": -80.5, "r²SCAN": -75.4, "PBEsol": -64.6}, "axial_b_MHz": {"HSE06": -1.41, "DD-PBE0": -1.45, "r²SCAN": -1.28, "PBEsol": -0.77}, "principal_values_in_HSE06_MHz": [-82.7, -79.1, -77.8], "axis_of_b_in_HSE06": "0.45 -0.25 0.86", "quadrupole_coupling_eQVzz/h_MHz": {"HSE06": -17.5, "DD-PBE0": -17.7, "r²SCAN": -17.0, "PBEsol": -16.6}, "η_in_HSE06": 0.84}, {"nucleus": "⁶⁹Ga", "count": 1, "place_Å": "-0.75 1.90 0.83", "from_the_nearest_atom_with_the_most_spin_Å": 2.49, "neighbours": "6 O at 1.93 to 2.19 Å", "spin_on_each_atom": {"HSE06": -0.006, "DD-PBE0": -0.006, "r²SCAN": -0.005, "PBEsol": -0.004}, "spin_in_its_sphere_in_HSE06": {"s": -0.002, "p": -0.004}, "isotropic_a_MHz": {"HSE06": -38.5, "DD-PBE0": -39.0, "r²SCAN": -35.5, "PBEsol": -27.5}, "axial_b_MHz": {"HSE06": -1.1, "DD-PBE0": -1.14, "r²SCAN": -1.04, "PBEsol": -0.58}, "principal_values_in_HSE06_MHz": [-40.7, -37.8, -37.0], "axis_of_b_in_HSE06": "-0.30 0.73 0.61", "quadrupole_coupling_eQVzz/h_MHz": {"HSE06": 23.6, "DD-PBE0": 23.8, "r²SCAN": 23.0, "PBEsol": 22.5}, "η_in_HSE06": 0.46}, {"nucleus": "⁶⁹Ga", "count": 1, "place_Å": "2.43 0.38 -2.75", "from_the_nearest_atom_with_the_most_spin_Å": 2.54, "neighbours": "6 O at 1.93 to 2.15 Å", "spin_on_each_atom": {"HSE06": -0.005, "DD-PBE0": -0.005, "r²SCAN": -0.005, "PBEsol": -0.003}, "spin_in_its_sphere_in_HSE06": {"s": -0.002, "p": -0.003, "d": -0.001}, "isotropic_a_MHz": {"HSE06": -30.6, "DD-PBE0": -31.0, "r²SCAN": -28.7, "PBEsol": -22.9}, "axial_b_MHz": {"HSE06": -0.83, "DD-PBE0": -0.85, "r²SCAN": -0.81, "PBEsol": -0.43}, "principal_values_in_HSE06_MHz": [-32.3, -30.0, -29.6], "axis_of_b_in_HSE06": "-0.28 0.77 0.58", "quadrupole_coupling_eQVzz/h_MHz": {"HSE06": 20.5, "DD-PBE0": 20.6, "r²SCAN": 19.9, "PBEsol": 19.6}, "η_in_HSE06": 0.66}], "agreement_between_methods": {"about": "Each is against HSE06. The overlap is 1 − Σ|s − s′|/Σ(|s| + |s′|) over all atoms, and is 1 where their spins are the same. The counts and the mean are over the shells above that have a principal value of 5 MHz or more in HSE06, and the mean is of the changes' sizes, in the principal value whose axis lies nearest to that of HSE06's largest. DD-PBE0 has nearly HSE06's share of exact exchange in this host, so their agreement is little test.", "DD-PBE0": {"overlap_of_the_atoms'_spins": 0.99, "shells_with_the_same_sign_of_a": "7 of 7", "same_strongest_shell": true, "mean_change_in_the_largest_principal_value_percent": 1}, "r²SCAN": {"overlap_of_the_atoms'_spins": 0.96, "shells_with_the_same_sign_of_a": "7 of 7", "same_strongest_shell": true, "mean_change_in_the_largest_principal_value_percent": 8}, "PBEsol": {"overlap_of_the_atoms'_spins": 0.91, "shells_with_the_same_sign_of_a": "7 of 7", "same_strongest_shell": true, "mean_change_in_the_largest_principal_value_percent": 17}}, "host_crystal": {"space_group": "C2/m", "primitive_cell_Å": ["0.0000 3.0398 0.0000", "-1.3888 0.0000 5.6410", "6.1283 -1.5199 0.0022"], "supercell_matrix": [[-2, -2, -1], [-4, 1, 0], [1, -1, -2]], "nearest_image_Å": 12.6}, "run_times": ["a rough start in PBEsol or PBEsol+U, an HSE06 relaxation, and the couplings in HSE06 and then in the three other methods, in VASP (171 atoms): 8,598 s on 32 vCPUs (AMD EPYC)."]}